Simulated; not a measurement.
{"formula": "K2Li4BiSb", "space_group": "Pmm2", "property": "electric field gradients and quadrupole couplings", "method": {"name": "r²SCAN+rVV10", "program": "dft", "known_error": "In our tests on 74 crystals, 83 quadrupole couplings of various elements lay typically 10% from the measured ones, and within 25% four times in five, though small ones can be far off."}, "notes": ["The gradients are for atoms at rest. Vzz is the tensor's principal value of largest size. A coupling is the size of eQVzz/h, for the isotope's tabulated quadrupole moment Q (Stone, IAEA, INDC(NDS)-0833, 2021, and for Bi arXiv:2503.19488). A site's number counts its element's sites in the structure's order. The gradients are calculated with harder PAW data than usual, which can change the gradients at elements other than Bi by about a tenth.", "Spin–orbit coupling is left out, which can move the gradients at and beside Bi and Sb. In our tests it moved some heavy elements' by next to nothing, and Bi's in Bi₂Se₃ by over half.", "The remaining notes are on the crystal's structure and ground state.", "Without spin–orbit coupling, the gap in r²SCAN+rVV10 of a compound of Pb, Bi or Po can be far wider than the real one, as it is in PbTe and Bi₂Te₃.", "With spin–orbit coupling a gap in r²SCAN+rVV10 is usually too narrow, so it needn't be nearer the real one than the gap without."], "values": {"sites": {"K1": {"Vzz_1e21_V_per_m2": 0.74, "asymmetry": 0.04, "isotope": "39K", "quadrupole_coupling_size_MHz": 1.09, "highest_NQR_line_MHz": 0.543}, "K2": {"Vzz_1e21_V_per_m2": 0.75, "asymmetry": 0.2, "isotope": "39K", "quadrupole_coupling_size_MHz": 1.09, "highest_NQR_line_MHz": 0.548}, "Li1": {"Vzz_1e21_V_per_m2": 0.23, "asymmetry": 0.08, "isotope": "7Li", "quadrupole_coupling_size_MHz": 0.221, "highest_NQR_line_MHz": 0.111}, "Li2": {"Vzz_1e21_V_per_m2": 0.23, "asymmetry": 0.11, "isotope": "7Li", "quadrupole_coupling_size_MHz": 0.219, "highest_NQR_line_MHz": 0.11}, "Bi": {"Vzz_1e21_V_per_m2": 19.4, "asymmetry": 0.52, "Vzz_axis": "along c", "isotope": "209Bi", "quadrupole_coupling_size_MHz": 198, "highest_NQR_line_MHz": 32.3}, "Sb": {"Vzz_1e21_V_per_m2": 7.48, "asymmetry": 0.33, "isotope": "121Sb", "quadrupole_coupling_size_MHz": 98.2, "highest_NQR_line_MHz": 28.9}}}, "structure": {"cell": {"a": 4.803, "b": 7.114, "c": 6.492}, "sites": [["K", "1a", 0, 0, 0], ["K", "1d", 0.5, 0.5, 0.2232], ["Li", "2g", 0, 0.1961, 0.5026], ["Li", "2h", 0.5, 0.298, 0.7111], ["Bi", "1b", 0, 0.5, 0.7911], ["Sb", "1c", 0.5, 0, 0.4322]], "relaxed_in": "r²SCAN+rVV10", "starting_structure": "a calculated one from the Open Quantum Materials Database"}, "ground_state": {"method": "r²SCAN+rVV10", "program": "dft", "energy_above_hull_meV_per_atom": 1, "magnetic_order": "none"}, "notes_on_the_results": {"notes": ["By Löwdin's projections, Bi's p orbital along the axis of Vzz holds 1.59 electrons, and the two across it 1.63 each on average. These counts move charge from anions to cations, so they compare only between sites with like neighbours, and to about 0.03 electron. In our tests an imbalance of under 0.2 electron followed the gradient poorly."]}, "run_times": {"this_property": ["r²SCAN+rVV10 single point with electric field gradients (8 atoms, 200 k-points, 800 eV cutoff): 78 s on 4 vCPUs (Intel Xeon).", "r²SCAN+rVV10 single point (8 atoms, 200 k-points): 31 s on 4 vCPUs (Intel Xeon).", "Together these used 7.3 vCPU-minutes."]}}